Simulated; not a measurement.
{"formula": "Sr5Zn5Ga2", "space_group": "C2/m", "property": "relaxed structure and formation energy", "method": {"name": "r²SCAN", "program": "dft", "known_error": "On alloys and other crystals with few anions or none in our tests, it missed measured formation enthalpies by 0.05 eV per atom and volumes by 1.5% on average. Its competing phases and elements may have used any of our builds. Put on one zero, their energies agreed within 0.13 meV per atom in nine of ten, but about one magnetic run in fifty ended in another state."}, "notes": ["A learned potential took the relaxation's first steps, and DFT finished it. No distortion of lower symmetry was looked for, except any that an order of spins or orbitals brings, so the crystal may be unstable against one.", "The hull is built from a list of measured and predicted phases of these elements, in the same method. Most of those were relaxed by a learned potential and then loosely by DFT, which in a few left the potential's cell as it was.", "The states at the Fermi level are averaged over about 0.1 eV.", "A label such as Sr1 counts that element's sites, in the structure's order.", "The formation energy is relative to fcc Sr (ferromagnetic in r²SCAN, unlike the real metal; the moments lower that metal by about 8 meV per Sr atom), hcp Zn and α-Ga.", "Our list of phases has no other structure of this formula, so none was compared."], "structure": {"cell": {"a": 16.502, "b": 4.456, "c": 12.479, "beta": 132.06}, "sites": [["Sr", "2a", 0, 0, 0], ["Sr", "4i", 0.1067, 0, 0.4175], ["Sr", "4i", 0.1967, 0, 0.8179], ["Zn", "2d", 0, 0.5, 0.5], ["Zn", "4i", 0.2521, 0, 0.326], ["Zn", "4i", 0.4515, 0, 0.1552], ["Ga", "4i", 0.3461, 0, 0.737]], "relaxed_in": "r²SCAN", "before_relaxation": {"source": "a calculated one from the Alexandria database", "space_group": "C2/m", "cell": {"a": 16.682, "b": 4.519, "c": 12.307, "beta": 131.7}, "sites": [["Sr", "2a", 0, 0, 0], ["Sr", "4i", 0.1062, 0, 0.418], ["Sr", "4i", 0.1968, 0, 0.8184], ["Zn", "2d", 0, 0.5, 0.5], ["Zn", "4i", 0.2528, 0, 0.3269], ["Zn", "4i", 0.4482, 0, 0.1547], ["Ga", "4i", 0.3482, 0, 0.7384]]}}, "values": {"formation_energy_eV_per_atom": -0.249, "energy_above_hull_meV_per_atom": 78, "cohesive_energy_eV_per_atom": 2.08, "band_gap_eV": 0.0, "states_at_fermi_level_per_eV_per_atom": 0.7, "unenhanced_sommerfeld_coefficient_mJ_per_K2_per_mol_of_atoms": 1.64, "density_g_per_cm3": 4.41, "volume_Å3_per_atom": 28.39, "magnetic_order": "none", "dimensions_of_bonding": 3, "is_polar": false, "nearest_neighbours_Å": {"Zn–Ga": 2.55, "Zn–Zn": 3.09, "Sr–Ga": 3.23}, "neighbours": {"Sr1": "4 Ga at 3.32 Å and 6 Zn (2 at 3.34 and 4 at 3.38 Å)", "Sr2": "3 Ga (1 at 3.23 and 2 at 3.36 Å), 7 Zn at 3.26 to 3.40 Å and 1 Sr at 3.74 Å", "Sr3": "1 Ga at 3.23 Å, 7 Zn at 3.31 to 3.74 Å and 1 Sr at 3.74 Å", "Zn1": "2 Zn at 3.09 Å and 8 Sr (4 at 3.40 and 4 at 3.74 Å)", "Zn2": "2 Ga at 2.55 Å (122° apart), 1 Zn at 3.09 Å and 6 Sr at 3.26 to 3.34 Å", "Zn3": "1 Ga at 2.64 Å and 7 Sr at 3.32 to 3.49 Å", "Ga": "3 Zn (2 at 2.55 and 1 at 2.64 Å) and 6 Sr (2 at 3.23, 2 at 3.32 and 2 at 3.36 Å)"}, "lowest_mixture_of_other_formulas": [{"formula": "SrZn2", "space_group": "Imma", "share_of_atoms": 0.571, "formation_energy_eV_per_atom": -0.246, "structure_is_from": "the Materials Project"}, {"formula": "Sr8Ga7", "space_group": "P2_13", "share_of_atoms": 0.357, "formation_energy_eV_per_atom": -0.481, "structure_is_from": "the Materials Project"}, {"formula": "SrZn", "space_group": "Pnma", "share_of_atoms": 0.071, "formation_energy_eV_per_atom": -0.201, "structure_is_from": "the Materials Project"}], "energy_above_that_mixture_meV_per_atom": 78}, "notes_on_the_results": {"notes": ["No lower state came from starting with parallel spins."]}, "run_times": {"relaxation_and_ground_state": ["The learned potential PET-MAD, first guess at the structure, which DFT may not use (12 atoms): 17 s on 4 vCPUs (AMD EPYC).", "r²SCAN single point, 2 runs (12 atoms): 20 s (108 k-points, light settings) and 25 s (30 k-points, spin-polarised) on 4 vCPUs.", "r²SCAN single point, 3 runs (12 atoms): from 11 s to 12 s (both of those: 108 k-points, spin-polarised, light settings) on 16 vCPUs (AMD EPYC), summing to 34 s.", "r²SCAN relaxation (12 atoms, 120 k-points, 6 steps): 19 s on 16 vCPUs (Intel Xeon).", "r²SCAN single point with band energies (12 atoms, 160 k-points, bands at 180 k-points): 31 s on 16 vCPUs (Intel Xeon).", "Together these used 27 vCPU-minutes."]}}